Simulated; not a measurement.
{"formula": "BaGeTeO6", "space_group": "P-6c2", "property": "a calculation that gave no result", "of": {"calculation": "the study of a defect in HSE06", "settings": {"put": "Er", "on": "Ba"}}, "method": {"name": "the study of a defect in HSE06, for the crystal as relaxed in r²SCAN", "program": "VASP 6.6.1"}, "notes": ["The remaining notes are on the crystal's structure and ground state.", "The gap in r²SCAN is typically 20 to 30% too narrow, by our tests."], "structure": {"cell": {"a": 5.109, "c": 11.669}, "sites": [["Ba", "2b", 0, 0, 0.25], ["Ge", "2c", "1/3", "2/3", 0], ["Te", "2e", "2/3", "1/3", 0], ["O", "12l", 0.0039, 0.3885, 0.093]], "relaxed_in": "r²SCAN", "starting_structure": "a calculated one from the Open Quantum Materials Database"}, "ground_state": {"method": "r²SCAN", "program": "our DFT code", "energy_above_hull_meV_per_atom": 0, "magnetic_order": "none"}, "notes_on_the_results": {"notes": ["Not enough of the hybrid's runs finished soundly to give an energy."]}, "run_times": {"this_calculation": ["Our DFT code, r²SCAN single point (18 atoms, 50 k-points): 15 s on 4 vCPUs (AMD EPYC).", "Our DFT code, HSE06 single point with band energies (18 atoms, 32 k-points, bands at 1 k-point): 45 s on 16 vCPUs (AMD EPYC).", "Our DFT code, r²SCAN single point with band energies (18 atoms, 108 k-points, bands at 4 k-points): 20 s on 4 vCPUs (AMD EPYC).", "Our DFT code, r²SCAN DFPT Γ-point phonons, permittivity and Born charges with their ground state (18 atoms, 50 k-points, further k-points of its own for the field's response): 74 s on 16 vCPUs (Intel Xeon).", "pydefect, finite-size charge corrections, 15 runs: 2 to 4 s each on 4 vCPUs (AMD EPYC), summing to 34 s."]}}